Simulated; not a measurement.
{"formula": "RbCuSb2Cl8", "space_group": "P-1", "property": "electric field gradients and quadrupole couplings", "method": {"name": "r²SCAN+rVV10", "program": "dft", "known_error": "In our tests on 74 crystals, 83 quadrupole couplings of various elements lay typically 10% from the measured ones, and within 25% four times in five, though small ones can be far off."}, "notes": ["The gradients are for atoms at rest. Vzz is the tensor's principal value of largest size. A coupling is the size of eQVzz/h, for the isotope's tabulated quadrupole moment Q (Stone, IAEA, INDC(NDS)-0833, 2021). A site's number counts its element's sites in the structure's order.", "Spin–orbit coupling is left out, which can move the gradients at and beside Sb. In our tests it moved some heavy elements' by next to nothing, and Bi's in Bi₂Se₃ by over half.", "The remaining notes are on the crystal's structure and ground state.", "r²SCAN binds monovalent Cu in halides too weakly against divalent Cu and the metal, by 0.3 to 0.5 eV for each Cu atom in our tests against measurement. So it makes the real CuCl, CuBr and CuI unstable, and halides with less Cu too stable.", "r²SCAN+rVV10 puts Cu's and Ag's filled d levels too high, so such a compound's gap is typically 1 to 2 eV too narrow, and can close.", "With spin–orbit coupling a gap in r²SCAN+rVV10 is usually too narrow, so it needn't be nearer the real one than the gap without."], "caution": "Some of these results are doubtful; see the notes after them.", "values": {"sites": {"Rb": {"Vzz_1e21_V_per_m2": -2.47, "asymmetry": 0.82, "isotope": "87Rb", "quadrupole_coupling_size_MHz": 7.96, "highest_NQR_line_MHz": 4.4}, "Cu": {"Vzz_1e21_V_per_m2": -8.72, "asymmetry": 0.33, "Vzz_axis": "towards a neighbouring Cl", "isotope": "63Cu", "quadrupole_coupling_size_MHz": 46.4, "highest_NQR_line_MHz": 23.6}, "Sb": {"Vzz_1e21_V_per_m2": -20.4, "asymmetry": 0.38, "isotope": "121Sb", "quadrupole_coupling_size_MHz": 268, "highest_NQR_line_MHz": 78.3}, "Cl1": {"Vzz_1e21_V_per_m2": 18.2, "asymmetry": 0.07, "isotope": "35Cl", "quadrupole_coupling_size_MHz": 35.9, "highest_NQR_line_MHz": 18.0}, "Cl2": {"Vzz_1e21_V_per_m2": 18.4, "asymmetry": 0.35, "isotope": "35Cl", "quadrupole_coupling_size_MHz": 36.4, "highest_NQR_line_MHz": 18.6}, "Cl3": {"Vzz_1e21_V_per_m2": 8.81, "asymmetry": 0.57, "isotope": "35Cl", "quadrupole_coupling_size_MHz": 17.4, "highest_NQR_line_MHz": 9.16}, "Cl4": {"Vzz_1e21_V_per_m2": 17.6, "asymmetry": 0.12, "isotope": "35Cl", "quadrupole_coupling_size_MHz": 34.8, "highest_NQR_line_MHz": 17.4}}}, "structure": {"cell": {"a": 6.879, "b": 7.615, "c": 7.826, "alpha": 101.02, "beta": 106.12, "gamma": 110.23}, "sites": [["Rb", "1a", 0, 0, 0], ["Cu", "1f", 0.5, 0, 0.5], ["Sb", "2i", 0.2807, 0.521, 0.729], ["Cl", "2i", -0.0254, 0.3271, 0.8053], ["Cl", "2i", 0.0952, 0.7347, 0.6685], ["Cl", "2i", 0.412, 0.2183, 0.4138], ["Cl", "2i", 0.5017, 0.7458, 0.0489]], "relaxed_in": "r²SCAN+rVV10", "starting_structure": "a calculated one from the Alexandria database"}, "ground_state": {"method": "r²SCAN+rVV10", "program": "dft", "energy_above_hull_meV_per_atom": 42, "magnetic_order": "none"}, "notes_on_the_results": {"notes": ["By Löwdin's projections, Cu's d orbitals hold 9.80 electrons, and dxy + dx²−y² − (dxz + dyz)/2 − dz² is +0.16, with z along the axis of Vzz. These counts move charge from anions to cations, so they compare only between sites with like neighbours, and to about 0.03 electron. A positive imbalance makes Vzz more positive, but uneven p orbitals, which aren't counted, often outweigh it.", "Where the asymmetry is near 1, Vzz's sign and axis say little."]}, "run_times": {"this_property": ["r²SCAN+rVV10 single point with electric field gradients (12 atoms, 120 k-points): 41 s on 16 vCPUs (Intel Xeon).", "r²SCAN+rVV10 single point (12 atoms, 120 k-points): 17 s on 16 vCPUs (Intel Xeon).", "Together these used 15 vCPU-minutes."]}}